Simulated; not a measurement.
{"formula": "C6H6F4N4O8", "space_group": "P2_1/c", "property": "spin–orbit splittings at the band edges", "method": {"name": "r²SCAN with spin–orbit coupling", "program": "dft", "known_error": "In our tests on 11 semiconductors with no atom heavier than tellurium, r²SCAN's split-off energies were typically 5% under the measured ones (in Carrier and Wei, arXiv:cond-mat/0403409), while its gaps are usually too narrow, and its spin splittings have had only one test against measurement (Sakano et al., arXiv:1205.3005)."}, "notes": ["The bands, and so the gap, were made self-consistent with spin–orbit coupling, with no atom moved.", "The crystal has an inversion, which with time reversal keeps every level twofold, so no band's spins are split.", "Coordinates of k are in the reciprocal axes of the conventional cell.", "The remaining notes are on the crystal's structure and ground state.", "In a crystal of molecules, the gap in r²SCAN+rVV10 was typically 35 to 45% narrower than by G₀W₀ in our tests."], "structure": {"cell": {"a": 4.875, "b": 13.029, "c": 8.93, "beta": 105.24}, "sites": [["C", "4e", 0.0045, 0.0332, 0.2132], ["C", "4e", 0.1125, 0.0212, 0.0707], ["C", "4e", 0.1739, 0.1125, 0.4539], ["H", "4e", 0.0603, 0.0412, 0.7518], ["H", "4e", 0.172, 0.5874, 0.309], ["H", "4e", 0.3953, 0.6574, 0.9857], ["O", "4e", 0.0588, 0.6107, 0.0233], ["O", "4e", 0.2418, 0.0723, 0.3306], ["O", "4e", 0.2296, 0.2021, 0.7397], ["O", "4e", 0.3439, 0.7503, 0.7602], ["N", "4e", 0.4198, 0.1544, 0.5481], ["N", "4e", 0.4323, 0.2058, 0.685], ["F", "4e", 0.2043, 0.1128, 0.029], ["F", "4e", 0.3399, 0.544, 0.6007]], "relaxed_in": "r²SCAN+rVV10", "starting_structure": "a measured one from the Crystallography Open Database"}, "values": {"r²SCAN_gap_without_the_coupling_eV": 4.38, "r²SCAN_gap_with_the_coupling_eV": 4.38, "valence_top_at": "zone-boundary point k = (0, 0.5, 0)", "conduction_bottom_at": "zone-boundary point k = (0.5, 0.5, 0)", "valence_spin_splitting_meV": 0, "valence_spin_splitting_coefficient_α_eV_Å": 0, "conduction_spin_splitting_meV": 0, "conduction_spin_splitting_coefficient_α_eV_Å": 0}, "ground_state": {"method": "r²SCAN+rVV10", "program": "dft", "energy_above_hull_meV_per_atom": 453, "magnetic_order": "none"}, "notes_on_the_results": {"notes": ["Without the coupling, neither edge is a threefold level that lies clear of the other bands, so no split-off energy is given.", "The remaining notes are on the crystal's structure and ground state.", "Its volume ends 7% smaller than in the measured structure from which it began. The calculation leaves out thermal and zero-point expansion."]}, "run_times": {"this_property": ["r²SCAN single point, 2 runs (56 atoms): 9 s (16 k-points) and 13 s (84 k-points) on 16 vCPUs (AMD EPYC).", "r²SCAN single point with band energies, 2 runs (56 atoms, 16 k-points): 14 s (bands at 31 k-points) and 19 s (bands at 67 k-points) on 16 vCPUs (AMD EPYC).", "r²SCAN+SOC single point with band energies (56 atoms, 16 k-points, with a search for the band edges over many further k-points): 20 s on 16 vCPUs (AMD EPYC).", "Together these used 20 vCPU-minutes."]}}